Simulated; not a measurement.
{"material": "amorphous Hf₃₈Al₃₆Zr₂₆ oxide", "family": "amorphous high-κ oxides", "design": {"base": "Zr", "second": "Hf", "second_percent": 38, "third": "Al", "third_percent": 36, "fourth": null, "fourth_percent": 0, "nitrogen": 0}, "nominal_atomic_percent": {"Al": 12.77, "Hf": 13.48, "O": 64.54, "Zr": 9.22}, "method": "One cell of this glass, which learned potentials quenched from the melt and DFT then relaxed. One cell's values scatter about the glass's. Springs kept the hot anions from pairing. So fast a quench leaves more disorder than a real glass has, and the composition may really crystallise or unmix. VASP then calculated the cells in r²SCAN+rVV10 at one k-point, without spin. A cell counts as relaxed if no force is over 0.15 eV/Å. A learned potential proposes how the ions follow a strain or a field, and directions in which it slides are pinned. That can leave one cell's modulus a fifth too high. The moduli are Voigt's averages, an upper bound. Neighbours are counted within 1.32 times the cation's usual distance to its three nearest anions, and their means are over the cations. The mean bond length averages each kind of bond's median. The formation energy is from the elements' crystals and molecules, whose runs had their own cutoff and k-meshes, with no correction. The electrons' responses are plain r²SCAN's. The spectrum is of independent electrons on a finer mesh, with the empty bands raised by HSE06's shift. Tauc's line is fitted where α is 30,000 to 200,000 per cm, and no gap is given where it ends well below the cells' lowest transitions. The index is at 633 nm, from ε∞ in a finite field, with that spectrum's dispersion.", "check_against_measurements": {"summary": "Against measurements on dense films and bulk glasses of oxides and oxynitrides, this method's mean error, and its root-mean-square error in a change, were: density 1% low and 5% (45 cases); Young's modulus 18% low and 21% (29 cases); index 1% high and 3% (34 cases); dielectric constant κ 3% low and 37% (76 cases); Tauc gap 13% low and 23% (31 cases, and 1 with no value). Over amorphous materials of all sorts, they were 1% high and 2% for 50 bond lengths, and 1% high and 13% for 53 coordination numbers. No formation energy or thermal conductivity was compared.", "properties": {"density": {"bar": "met", "least_change_taken_as_resolved": "12%"}, "Young's modulus": {"bar": "missed, with an error in a change of 21% (23% among films), against a bar of 11% and 64% for predicting no change", "least_change_taken_as_resolved": "26%"}, "refractive index": {"bar": "missed, with an error in a change of 4.1% among films, against a bar of 3.5% and 19% for predicting no change", "least_change_taken_as_resolved": "7%"}, "dielectric constant κ": {"bar": "missed, with an error in a change of 37% (45% among films), against a bar of 15% and 90% for predicting no change", "least_change_taken_as_resolved": "57%"}, "Tauc gap": {"bar": "missed, with an error in a change of 23%, against a bar of 9% and 39% for predicting no change", "least_change_taken_as_resolved": "26%"}, "mean bond length": {"bar": "missed, with an error in a change of 2.7% among films, against a bar of 2% and 22% for predicting no change", "least_change_taken_as_resolved": "4%"}, "mean coordination number": {"bar": "missed, with an error in a change of 13% (15% among films), against a bar of 10% and 69% for predicting no change", "least_change_taken_as_resolved": "17%"}}}, "atoms_in_the_cell": {"Al": 12, "Hf": 13, "O": 62, "Zr": 9}, "density_g_per_cm3": 6.777, "youngs_modulus_gpa": 150.833, "mean_coordination": 6.029, "mean_bond_length_angstrom": 2.047, "formation_energy_ev_per_atom": -3.534, "bulk_modulus_gpa": 120.994, "shear_modulus_gpa": 58.361, "failures": [], "structure_from_the_learned_potential": {"cubic_cell_side_angstrom": 10.331, "positions_angstrom": {"Al": [[3.919, 7.955, 6.203], [0.741, 2.602, 8.634], [2.732, 10.105, 8.111], [0.986, 7.857, 9.121], [3.205, 2.468, 6.62], [0.632, 5.198, 9.897], [8.117, 5.885, 4.765], [3.761, 7.041, 3.512], [5.849, 6.807, 9.333], [1.449, 2.611, 1.306], [8.365, 8.354, 2.766], [5.937, 9.477, 2.866]], "Hf": [[7.392, 8.534, 5.979], [8.534, 1.604, 0.551], [8.234, 8.471, 10.022], [9.717, 0.678, 4.22], [8.287, 5.545, 1.444], [0.348, 4.385, 4.123], [0.867, 7.431, 2.035], [9.149, 6.172, 7.415], [5.466, 5.503, 6.113], [3.003, 0.279, 3.49], [6.543, 3.61, 8.952], [3.704, 8.692, 0.9], [7.141, 3.242, 3.235]], "O": [[7.29, 9.155, 1.527], [7.306, 6.427, 6.371], [2.755, 1.487, 1.826], [6.633, 2.445, 7.271], [10.03, 8.817, 3.345], [9.521, 1.97, 7.783], [4.901, 8.029, 2.618], [2.292, 3.248, 7.83], [1.28, 10.3, 4.574], [4.767, 0.05, 1.777], [6.92, 4.476, 4.92], [4.53, 3.563, 6.05], [4.122, 1.151, 7.313], [1.388, 0.933, 8.2], [1.88, 3.915, 0.167], [6.487, 10.207, 6.699], [3.105, 1.839, 4.95], [6.879, 1.786, 1.817], [7.369, 6.479, 10.174], [5.866, 1.646, 9.757], [2.0, 4.355, 5.342], [7.573, 1.781, 4.858], [6.217, 8.542, 9.152], [5.677, 5.437, 8.226], [4.829, 3.833, 10.082], [0.723, 6.607, 6.698], [8.119, 0.216, 9.414], [8.501, 8.247, 7.827], [5.509, 7.647, 5.56], [4.885, 10.251, 4.314], [9.963, 6.669, 9.246], [2.366, 8.987, 2.469], [10.082, 2.483, 5.003], [1.369, 8.867, 7.657], [4.463, 6.951, 0.037], [0.698, 6.452, 3.848], [9.086, 7.391, 5.369], [1.514, 3.401, 2.902], [6.588, 4.593, 1.952], [2.801, 6.386, 2.129], [0.227, 4.379, 8.366], [4.366, 5.564, 4.281], [9.342, 4.863, 5.67], [7.878, 6.651, 3.176], [9.411, 9.846, 5.96], [3.918, 3.849, 1.987], [5.215, 2.509, 3.633], [9.236, 7.618, 1.319], [4.012, 9.073, 7.456], [7.396, 9.265, 4.021], [2.815, 7.954, 4.831], [10.146, 9.189, 9.665], [8.058, 4.47, 7.826], [8.943, 4.209, 3.023], [9.432, 1.217, 2.337], [2.11, 6.046, 9.205], [1.848, 8.071, 0.296], [3.682, 10.054, 9.675], [0.104, 5.506, 1.23], [3.67, 6.311, 6.838], [0.212, 2.1, 0.065], [8.07, 3.494, 0.008]], "Zr": [[5.573, 1.456, 5.545], [2.052, 5.226, 7.254], [3.496, 3.732, 3.952], [8.478, 3.026, 6.406], [0.646, 8.193, 5.189], [3.488, 5.166, 0.501], [4.901, 2.121, 1.227], [9.856, 10.241, 7.964], [5.564, 0.034, 8.54]]}}, "structure_relaxed_by_dft": {"cubic_cell_side_angstrom": 10.298, "positions_angstrom": {"Al": [[3.925, 7.931, 6.2], [0.759, 2.604, 8.676], [2.771, 10.105, 8.11], [0.987, 7.828, 9.068], [3.202, 2.467, 6.601], [0.567, 5.181, 9.862], [8.146, 5.748, 4.625], [3.764, 7.033, 3.49], [5.801, 6.777, 9.292], [1.397, 2.586, 1.32], [8.329, 8.355, 2.73], [5.922, 9.486, 2.842]], "Hf": [[7.386, 8.46, 5.906], [8.395, 1.555, 0.509], [8.217, 8.395, 9.948], [9.609, 0.686, 4.225], [8.222, 5.552, 1.479], [0.416, 4.397, 4.163], [0.864, 7.449, 2.024], [9.105, 6.145, 7.368], [5.488, 5.457, 6.055], [2.995, 0.254, 3.504], [6.493, 3.6, 8.908], [3.695, 8.672, 0.885], [7.286, 3.062, 3.22]], "O": [[7.299, 9.194, 1.479], [7.322, 6.355, 6.239], [2.701, 1.475, 1.861], [6.622, 2.395, 7.266], [9.982, 8.889, 3.279], [9.512, 1.967, 7.792], [4.908, 8.011, 2.579], [2.285, 3.25, 7.808], [1.255, 10.293, 4.576], [4.699, 0.059, 1.807], [6.948, 4.328, 4.928], [4.547, 3.536, 6.046], [4.112, 1.141, 7.303], [1.408, 0.942, 8.244], [1.812, 3.843, 0.121], [6.481, 10.133, 6.65], [3.128, 1.833, 4.931], [6.778, 1.672, 1.805], [7.307, 6.425, 10.154], [5.904, 1.66, 9.741], [2.06, 4.348, 5.343], [7.611, 1.687, 4.89], [6.196, 8.494, 9.13], [5.662, 5.442, 8.158], [4.769, 3.84, 10.009], [0.734, 6.63, 6.712], [8.038, 0.166, 9.284], [8.446, 8.167, 7.762], [5.503, 7.617, 5.546], [4.879, 10.201, 4.318], [9.896, 6.671, 9.225], [2.347, 8.94, 2.467], [10.063, 2.49, 4.998], [1.374, 8.876, 7.616], [4.412, 6.914, 0.016], [0.73, 6.476, 3.829], [9.084, 7.353, 5.262], [1.516, 3.433, 2.882], [6.644, 4.421, 1.951], [2.789, 6.377, 2.111], [0.198, 4.364, 8.335], [4.379, 5.548, 4.245], [9.379, 4.842, 5.717], [7.724, 6.699, 3.145], [9.383, 9.8, 5.939], [3.909, 3.837, 1.961], [5.281, 2.507, 3.635], [9.199, 7.585, 1.318], [4.028, 9.026, 7.475], [7.399, 9.303, 3.979], [2.838, 7.963, 4.811], [10.099, 9.162, 9.627], [8.005, 4.461, 7.816], [8.881, 4.449, 3.234], [9.155, 1.583, 2.467], [2.058, 6.038, 9.201], [1.836, 8.079, 0.277], [3.725, 10.068, 9.67], [0.044, 5.44, 1.225], [3.664, 6.282, 6.8], [0.146, 2.01, 0.13], [8.028, 3.419, 10.274]], "Zr": [[5.573, 1.44, 5.535], [2.051, 5.222, 7.24], [3.543, 3.704, 3.924], [8.473, 3.028, 6.408], [0.651, 8.207, 5.191], [3.422, 5.146, 0.48], [4.86, 2.117, 1.216], [9.844, 10.225, 7.936], [5.634, 0.04, 8.501]]}}, "run_times": ["melt and quench on the learned potential PET-MAD-S 1.6 (with VASP's single points, to correct its pressure), 6 runs (96 to 104 atoms): 3,012 to 6,891 s each on 4 vCPUs (AMD EPYC, Intel Xeon).", "r²SCAN+rVV10 relaxation in VASP, 6 runs (96 to 104 atoms): 223 to 535 s each on 16 vCPUs (AMD EPYC, Intel Xeon).", "r²SCAN response to a field in VASP, 4 runs (96 to 104 atoms): 788 to 1,906 s each on 16 vCPUs (AMD EPYC).", "r²SCAN+rVV10 force constants in VASP, 4 runs (96 to 104 atoms): 300 to 639 s each on 16 vCPUs (AMD EPYC).", "r²SCAN+rVV10 elastic constants in VASP, 6 runs (96 to 104 atoms): 553 to 1,159 s each on 16 vCPUs (AMD EPYC, Intel Xeon).", "HSE06 levels in VASP, 4 runs (96 to 104 atoms): 114 to 300 s each on 16 vCPUs (AMD EPYC, Intel Xeon).", "r²SCAN optical spectrum in VASP, 4 runs (96 to 104 atoms): 353 to 819 s each on 16 vCPUs (AMD EPYC)."]}